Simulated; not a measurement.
{"formula": "SrCuV2O7", "space_group": "Pnma", "property": "surface energy and band edges", "of": {"face": "(1 0 0)", "termination": "O, with O at 0.44 Å and V at 1.64 Å beneath it as cut"}, "method": {"name": "r²SCAN on a slab, with HSE06 for the band edges that are marked so", "program": "dft", "known_error": "Magnets with a gap are untested, and on ten faces of other crystals ionisation energies were on average 0.8 eV too low in r²SCAN and 0.4 eV off in HSE06, and up to 1.7 and 1.1 too low."}, "notes": ["The slab was started in the crystal's magnetic order, and no other was tried at the face.", "The band edges are the crystal's own, and leave out the face's states in the gap.", "The moments are sizes, for each element's outermost atoms, however deep those lie. Each is within a sphere whose radius is about 0.4 of its atom's shortest bond, so a change in that bond at the face changes the value by that alone.", "The cut isn't flat, but goes round some atoms.", "The cut breaks 5.0 Cu–O (2.07 Å) and 5.0 Sr–O (2.53 Å) bonds per nm², for the two new faces together.", "The slab's atoms weren't shaken in DFT, so any distortion that orders the orbitals at the face may have been missed. In our tests with a U on six faces whose ions have a choice of orbitals, shaking lowered two surface energies, by 12 and 23%.", "The slab is bare and stoichiometric. A learned potential (PET-OMat) chose its cut and starting positions, from which r²SCAN relaxed it, with its middle held. A reconstruction may have been missed.", "The remaining notes are on the crystal's structure and ground state.", "r²SCAN can choose the wrong magnetic order, or give one to a crystal that really has none."], "caution": "The crystal's structure or ground state is in some doubt; see the notes after the results.", "structure": {"cell": {"a": 14.441, "b": 5.453, "c": 7.409}, "sites": [["Sr", "4c", 0.2, 0.25, 0.1184], ["Cu", "4c", 0.1368, 0.25, 0.6116], ["V", "4c", 0.3887, 0.25, 0.8571], ["V", "4c", 0.4111, 0.25, 0.3865], ["O", "4c", 0.0247, 0.25, 0.1342], ["O", "4c", 0.3696, 0.25, 0.6175], ["O", "4c", 0.4945, 0.25, 0.9265], ["O", "8d", 0.1417, 0.0008, 0.7959], ["O", "8d", 0.1713, 0.4982, 0.4357]], "relaxed_in": "r²SCAN", "starting_structure": "a measured one from the Crystallography Open Database", "slab": {"atoms": 176, "thickness_A": 28.9, "surface_cell": {"a": 5.45, "b": 14.82, "gamma": 90.0}}}, "values": {"surface_energy_J_per_m2": 0.52, "ionisation_energy_eV": 8.55, "electron_affinity_eV": 7.14, "ionisation_energy_hse06_eV": 9.69, "electron_affinity_hse06_eV": 6.08, "gap_at_face_eV": 1.05, "filled_surface_states_above_valence_top_eV": 0.36, "tensile_surface_stress_averaged_over_directions_N_per_m": 0.9, "outer_atoms_move_out_from_slab_middle_A": {"O": -0.12}, "moment_within_spheres_of_topmost_atoms_μB": {"Cu": 0.65}, "their_moment_within_spheres_in_the_crystal_μB": {"Cu": 0.68}}, "ground_state": {"method": "r²SCAN", "program": "dft", "energy_above_hull_meV_per_atom": 7, "magnetic_order": "ferromagnetic", "kind_of_order_is_decided_in_this_method": false}, "notes_on_the_results": {"notes": ["Relaxing doubles the face's cell.", "Another cut of this face gives 0.48 J/m².", "The remaining notes are on the crystal's structure and ground state.", "The magnetic order is undecided, since the lowest states are too close to rank with confidence.", "Without a U, the gap in r²SCAN of a compound with moments on an open d shell can be several times too narrow."]}, "run_times": {"this_property": ["The learned potential PET-OMat, first guess at the structure, which DFT may not use (44 atoms): 12 s on 4 vCPUs (AMD EPYC).", "The learned potential PET-OMat, screening and relaxations of candidate slabs, 4 runs: from 9.2 min (at most 96 atoms, 1 face) to 47 min (at most 200 atoms, 11 faces) on 16 vCPUs (AMD EPYC), summing to 84 min.", "r²SCAN relaxation in a fixed cell, 7 runs (spin-polarised, cell with vacuum): from 31 s (44 atoms, 9 k-points, 5 steps) to 9.8 min (176 atoms, 6 k-points, 7 steps) on 16 vCPUs (AMD EPYC), summing to 24 min.", "r²SCAN single point, 13 runs (spin-polarised): from 21 s (44 atoms, 24 k-points) to 6.7 min (176 atoms, 8 k-points, cell with vacuum) on 16 vCPUs (AMD EPYC), summing to 24 min.", "r²SCAN single point (44 atoms, 6 k-points, spin-polarised, cell with vacuum): 61 s on 4 vCPUs (AMD EPYC).", "r²SCAN single point with band energies, 4 runs (spin-polarised): from 16 s (44 atoms, 18 k-points, bands at 1 k-point) to 14 min (176 atoms, 8 k-points, bands at 18 k-points, cell with vacuum) on 16 vCPUs (AMD EPYC), summing to 24 min.", "HSE06 single point with band energies (44 atoms, 18 k-points, bands at 2 k-points, spin-polarised): 93 s on 32 vCPUs (AMD EPYC).", "HSE06 single point, 3 runs (spin-polarised, cell with vacuum): from 2.4 min (44 atoms, 6 k-points) to 6.6 min (88 atoms, 3 k-points) on 16 vCPUs (AMD EPYC), summing to 14 min.", "Together these used 46 vCPU-hours.", "These runs were for 4 cuts of its faces together."]}}